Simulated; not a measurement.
{"formula": "CuAl3As2Se2", "space_group": "P-4m2", "property": "Seebeck coefficient against doping and temperature", "of": {"carriers": "electrons"}, "method": {"name": "Boltzmann equation at a constant relaxation time, on r²SCAN's bands with spin–orbit coupling", "program": "The DFT code and BoltzTraP2 26.3.1", "known_error": "In our only tests with gaps over 1 eV in r²SCAN, on three oxides and TiCoSb, whose gaps reach 2.2 eV, it fell short of all 14 measured coefficients, typically by a third. Our checks add no k-points between the lines that a note describes, so a value can occasionally be off by several times what they show, above all where many bands cross near an edge, as in a supercell."}, "notes": ["Each mass is that of one parabolic band with as many electrons and the same conductivity or Seebeck coefficient.", "The values without an axis are for grains of all orientations side by side.", "While one sign of carrier conducts, the coefficient depends on how the relaxation time changes with energy, and not on its length. The second set of values has scattering in proportion to the density of states, which in doped crystals missed measurements by more, nearly always falling short, and sometimes had the wrong sign.", "Doping only moves the Fermi level in the static crystal's bands, which is crude at 10²¹ per cm³. Phonon drag and polarons are left out, and whether the crystal can be so doped or so heated isn't calculated.", "The remaining notes are on the crystal's structure and ground state.", "r²SCAN puts Cu's and Ag's filled d levels too high, so such a compound's gap is typically 0.6 to 1.1 eV too narrow, and can close."], "caution": "Some of these results are doubtful; see the notes after them.", "values": {"net_doping_per_cm3": [1e+18, 1e+19, 1e+20, 1e+21], "seebeck_coefficient_microvolt_per_K": {"300 K": [-494, -299, -125, -33], "600 K": [-586, -388, -199, -68], "900 K": [-641, -444, -252, -102]}, "seebeck_coefficient_with_scattering_by_density_of_states_microvolt_per_K": {"300 K": [-453, -257, -89, -9], "600 K": [-536, -339, -153, -23], "900 K": [-585, -388, -196, -41]}, "seebeck_coefficient_by_axis_microvolt_per_K": {"a": {"300 K": [-486, -290, -117, -33], "600 K": [-576, -379, -191, -69], "900 K": [-634, -438, -246, -105]}, "c": {"300 K": [-627, -422, -181, -33], "600 K": [-648, -449, -240, -64], "900 K": [-675, -477, -276, -87]}}, "conductivity_over_relaxation_time_1e18_per_ohm_m_s": {"300 K": [0.063, 0.63, 6.3, 54], "600 K": [0.062, 0.62, 6.1, 53], "900 K": [0.059, 0.59, 5.8, 52]}, "conductivity_over_relaxation_time_by_axis_1e18_per_ohm_m_s": {"a": {"300 K": [0.089, 0.89, 8.2, 63], "600 K": [0.08, 0.8, 7.7, 63], "900 K": [0.074, 0.74, 7.2, 62]}, "c": {"300 K": [0.012, 0.13, 2.4, 36], "600 K": [0.024, 0.25, 2.9, 34], "900 K": [0.029, 0.29, 3.1, 32]}}, "undoped_seebeck_coefficient_microvolt_per_K": {"600 K": -655, "900 K": -491}, "undoped_seebeck_coefficient_with_scattering_by_density_of_states_microvolt_per_K": {"600 K": -1061, "900 K": -746}, "undoped_seebeck_coefficient_by_axis_microvolt_per_K": {"a": {"600 K": -628, "900 K": -450}, "c": {"600 K": -844, "900 K": -732}}, "undoped_conductivity_over_relaxation_time_1e18_per_ohm_m_s": {"600 K": 2.1e-05, "900 K": 0.0032}, "undoped_conductivity_over_relaxation_time_by_axis_1e18_per_ohm_m_s": {"a": {"600 K": 2.7e-05, "900 K": 0.0042}, "c": {"600 K": 7.6e-06, "900 K": 0.0014}}, "undoped_carriers_of_each_sign_per_cm3": {"600 K": 250000000000000.0, "900 K": 4.3e+16}, "fermi_level_above_the_conduction_band_bottom_eV": {"300 K": [-0.09, -0.02, 0.06, 0.33], "600 K": [-0.23, -0.1, 0.03, 0.31], "900 K": [-0.39, -0.21, -0.01, 0.29]}, "conductivity_mass_in_electron_masses": {"300 K": [0.44, 0.44, 0.45, 0.52], "600 K": [0.46, 0.46, 0.46, 0.53], "900 K": [0.48, 0.48, 0.48, 0.54]}, "seebeck_mass_in_electron_masses": {"300 K": [1.0, 1.0, 1.0, 1.1], "600 K": [1.0, 1.0, 1.0, 1.2], "900 K": [1.1, 1.1, 1.1, 1.2]}, "highest_power_factor_over_relaxation_time_1e10_W_per_m_K2_s": {"300 K": 9.8, "600 K": 27, "900 K": 53}, "doping_at_that_power_factor_per_cm3": {"300 K": 1e+20, "600 K": 3e+20, "900 K": 1e+21}, "seebeck_coefficient_at_that_power_factor_microvolt_per_K": {"300 K": -128, "600 K": -134, "900 K": -102}, "gap_of_these_bands_eV": 1.37}, "structure": {"cell": {"a": 3.972, "c": 11.271}, "sites": [["Cu", "1a", 0, 0, 0], ["Al", "1d", 0, 0, 0.5], ["Al", "2f", 0.5, 0.5, 0.2469], ["As", "2g", 0, 0.5, 0.3728], ["Se", "2g", 0, 0.5, 0.8779]], "relaxed_in": "r²SCAN", "starting_structure": "a calculated one, made by putting other elements into a structure from the Materials Project or the Crystallography Open Database and relaxing it with the learned potential PET-OMat"}, "ground_state": {"method": "r²SCAN", "program": "dft", "energy_above_hull_meV_per_atom": 10, "magnetic_order": "none"}, "notes_on_the_results": {"notes": ["The bands have a gap of 1.37 eV, against a gap of 1.40 eV without spin–orbit coupling.", "Within 0.3 eV of their bottom, the conduction bands have minima at Γ (one valley), at M (one valley, shared by 2 bands, 0.04 eV higher) and at Γ (one valley, 0.05 eV higher). Valleys with a barrier of under 15 meV between them count as one. Where two bands cross, the interpolation can make the crossing look like a valley.", "The sums count the calculated bands' states within 1.2 eV of the band edges, with BoltzTraP2's limit on the Fermi function's argument (fd._FD_XMAX) set to 60. For the second set, our script finds the mean squared velocity at each energy in bins of 0.005 meV, on up to eight randomly shifted k-meshes.", "BoltzTraP2 interpolated the bands from 719 k-points that symmetry leaves distinct, and misses further points near the edges by about 1 meV. The crystal's lattice planes lie up to 11.3 Å apart, so each k-point near a band edge was put on a line of 16 across the zone, at right angles to those planes. As a check, the sums were repeated with lines of half as many, and with a Fourier series that is smoother from one line to the next, each time with other random shifts. That changes the given tables of Seebeck coefficients and conductivities by 1% or less, with a coefficient's size taken as at least 86 μV/K and at most 500.", "The undoped values hang on the gap, and the coefficient above all on the assumption that electrons and holes have the same relaxation time. At 600 and 900 K they hold only for a perfect crystal, since a real one's defects can outnumber so few carriers. At 300 K so few carriers cross the gap that they aren't given.", "The highest power factor is sought among the dopings of 10¹⁷ to 10²¹ per cm³ that give the coefficient the carriers' own sign, and leave the Fermi level within 0.5 eV of the gap. At 900 K it is still rising at one of those limits."]}, "run_times": {"this_property": ["r²SCAN+SOC single point with band energies, 3 runs (8 atoms, 50 k-points): from 14 s (bands at 33 k-points) to 73 s (bands at 93 k-points) on 16 vCPUs, summing to 1.9 min.", "r²SCAN+SOC single point with band energies, 4 runs (8 atoms, 50 k-points): from 22 s (bands at 3 k-points) to 2.6 min (bands at 180 k-points) on 4 vCPUs, summing to 8.0 min.", "BoltzTraP2, band interpolation and Boltzmann transport, 3 runs (8 atoms, 14 bands): from 27 s to 33 s (both of those: 719 irreducible k-points) on 4 vCPUs (AMD EPYC), summing to 88 s.", "BoltzTraP2, band interpolation and search for valleys (8 atoms, 14 bands, 184 irreducible k-points): 11 s on 4 vCPUs (AMD EPYC).", "Together these used 68 vCPU-minutes."]}}